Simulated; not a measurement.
{"formula": "GdFe3(BO3)4", "space_group": "R32", "property": "the elastic constants, and the bulk, shear and Young's moduli", "method": {"name": "small strains, starting from the crystal as relaxed in rVV10", "program": "VASP 6.6.1", "run_in": "rVV10", "as_run": ["VASP strained the relaxed crystal, in rVV10."], "in_general": "The cell is strained slightly along each independent direction, its atoms are relaxed, and the elastic constants are read from the stresses, in the ground state's own method and magnetic order. The moduli are Hill's means for a dense polycrystal at 0 K. They say how a perfect crystal gives at first, and nothing of when it yields or breaks. Our DFT code, VASP or ABINIT gives the forces and stresses, and our own scripts fit the constants to them. Outside our DFT code they also relax the atoms, and they correct VASP's stress for its cutoff."}, "notes": ["VASP strained the relaxed crystal, in rVV10."], "values": {"bulk_modulus_in_GPa": null, "shear_modulus_in_GPa": null, "Young's_modulus_in_GPa": null}, "structure": {"cell": {"a": 9.665, "c": 7.67}, "sites": [["Gd", "3a", 0, 0, 0], ["Fe", "9d", 0.5478, 0, 0], ["B", "3b", 0, 0, 0.5], ["B", "9e", 0.4497, 0, 0.5], ["O", "9e", 0.5929, 0, 0.5], ["O", "9e", 0.8565, 0, 0.5], ["O", "18f", 0.0228, 0.2105, 0.1824]], "relaxed_in": "rVV10", "starting_structure": "a measured one from the Crystallography Open Database"}, "notes_on_the_results": {"notes": ["Stiffness: no result. A strained cell's calculation didn't finish."]}, "run_times": {"this_calculation": ["The learned potential PET-OMat, finite-difference Hessian to precondition DFT's relaxation, 3 runs (40 atoms): 13 to 15 s each on 4 vCPUs (Intel Xeon), summing to 41 s.", "VASP, rVV10 relaxation in a fixed cell for the elastic constants, unfinished (40 atoms, 175 k-points, spin-polarised): 5.0 h on 32 vCPUs (AMD EPYC).", "Together these used 160 vCPU-hours."]}}